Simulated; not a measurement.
{"fragment": "Al(CH3)2Cl", "formula": "AlC2H6Cl", "covered_by": "(EtCp)*, 5 in the cell, or 3.0 a nm²", "abbreviations": {"EtCp": "ethylcyclopentadienyl, C7H9"}, "face": "NiAl(110)", "about": "Part of a network of reactions for the thermal atomic layer deposition of NiAl on itself. The slab was cut from the crystal at rev-vdW-DF2's lattice (a = 2.881 Å), and is 6.2 Å thick, with its lowest 50% of atoms held and Al and Ni outermost. In rev-vdW-DF2 it had the lowest surface energy of 8 endings of 5 low-index faces that aren't polar, each in its smallest cell, at chemical potentials midway between those of the film's equilibria with its two neighbouring solids. In rev-vdW-DF2's tests of this slab with Cl, CO and an adatom, a finer k-mesh than the energies' moved an energy of adsorption by up to 0.02 eV (1.2%), a wider cell (where the site was the same) by 0.01 eV (1.1%), and more held layers by 0.04 eV (2.9%), where the percentages are of those energies' mean size.", "method": "Plane-wave PAW DFT in our DFT code. rev-vdW-DF2 made the structures and vibrations, from starts that learned potentials proposed, and r²SCAN+rVV10, optB88-vdW and RPBE are single points on those structures. optB88-vdW is close kin to rev-vdW-DF2, so their agreement shows little. RPBE has no dispersion, so it binds large fragments too weakly, to the slab and to each other. A star marks what is adsorbed. Energies are electronic, with no zero-point energy unless they say so. PET-MAD ran with D3 dispersion. The slab is Al56Ni56, with its lowest 56 atoms held, in a cell of 1.64 nm² by 27.5 Å, with a dipole correction. Its k-mesh is 2×2 shifted for structures and 3×3 for energies, which are extrapolated from a Gaussian smearing of 0.2 eV. Each energy had a search for lower electronic states. rev-vdW-DF2's also tested for a magnet, and the other methods have spin only where it found one. In a bond or a structure the slab's atoms are marked (s) and the layer's (l), and z is from the slab's highest atom under the layer alone. Atoms count as bonded within 1.22 times the sum of their covalent radii plus 0.1 Å, and hollows of different stacking aren't told apart. Wavenumbers are with the slab held still, so by the reduced mass the stretch of a bond to one of its atoms is too low, by up to about half where that atom is much the lighter. The layer is held still too, so the stretch of a heavy atom's bond to one of its light atoms can be several times too low. The layer's copies are spectators, and whatever the equation names is added to them. Every structure has that same count, which stay whole on the slab but are arranged anew, and its energy is taken against the layer alone, as its own search arranged it, which needn't be the lowest way. What is added can squeeze the spectators into the rest of a small cell, which can cost more than on a wide face at this coverage. Only a metal atom that is added, bare or in a complex, may bond to spectators, and not if one of its ligands is their like. Any other bond to one counts as another species, and so as another step. Whether such a layer would form, or last at a process's temperature, isn't tested here.", "the_layer_alone_in_rev-vdW-DF2": {"copies_by_their_bonds": {"C to 1 Al; C to 1 Al and 1 Ni; C to 1 Ni (×3)": 1, "C to 1 Al; C to 1 Ni": 1, "C to 1 Al": 1, "C to 1 Al; C to 1 Al and 1 Ni (×2); C to 1 Ni (×2)": 1, "C to 1 Al (×2); C to 1 Ni": 1}}, "known_errors": ["Against 9 binding energies of H, O and small molecules on Ru, Rh and Ir, derived from measurements, the mean absolute error was 0.33 eV (29% of the mean size) in rev-vdW-DF2, 0.49 (43%) in r²SCAN+rVV10, 0.33 (29%) in optB88-vdW and 0.29 (25%) in RPBE. In rev-vdW-DF2, all of them were too strong. RPBE's error is mostly that of NH₃ and two alkanes, which it binds too weakly or not at all. In rev-vdW-DF2, 7 differences between them of over 0.2 eV (0.61 on average) were 25% off, and 100% had the right sign. So rev-vdW-DF2 missed our pass mark (0.2 eV and 25%, with differences under 50% off and 85% right in sign). Trends between faces are barely tested. No measured case had a halogen, a precursor or a large ligand, or was on Mo or a compound.", "In all 26 whole reactions that were checked against tabulated enthalpies (of metal halides, carbonyls and RuO₄), all four methods put the way from the gaseous precursor to the film too far uphill, by a mean 1.6 to 1.9 eV a molecule (47% to 57% of the mean size). Their spread doesn't show this error, and how it's shared among the steps is unknown.", "That check is of clean faces. Among spectators only two values were checked, water's binding among O on Ru and CO's barrier to burning among O on Rh (with 0.44 of a layer, against the measured 0.5), and the mean absolute error was 0.18 eV (20% of the mean size) in rev-vdW-DF2, 0.33 (37%) in r²SCAN+rVV10, 0.18 (21%) in optB88-vdW and 0.27 (30%) in RPBE. These are too few for a pass.", "A lower arrangement may exist. A fragment that is no step's reactant has seldom had such a start.", "Of 161 random states and tops on covered faces, a search twice as long from another seed found one lower by over 0.1 eV for 29 (18%), by 1.12 eV at most, and only a higher one for 25. It found one for 1 of the 2 that had none.", "In 14 random cases with no spin in the narrower cells, VASP's r²SCAN+rVV10 gave the saddles' heights over their two ends within 0.008 eV of this program's on average (1.0% of their mean size), and 0.04 eV at worst."], "search": "The learned potential PET-MAD relaxed 56 starts, and then 48 changes to the lowest. The starts brought the free molecule down onto the layer or into a hole in it, or took its poses from the clean face, so a lower form may lie behind a barrier. Some were set aside, as a spectator rose out of contact with the slab (13 starts); two spectators came within bonding distance (2 starts); a spectator broke up (2 starts); it broke up (1 start). Another learned potential relaxed the lowest again. DFT relaxed 4 of the proposed structures.", "reaction": "Al(CH3)2Cl(g) → Al(CH3)2Cl*", "its_energy_eV": {"covered": {"rev-vdW-DF2": -0.99, "r²SCAN+rVV10": -1.25, "optB88-vdW": -1.05, "RPBE": 0.3, "range": "1.55 eV, 173% of their mean size (0.26 eV without RPBE)", "signs": "differ, but only by RPBE's"}, "clean": {"rev-vdW-DF2": -1.16, "r²SCAN+rVV10": -1.28, "optB88-vdW": -1.21, "RPBE": -0.26}}, "rise_from_the_clean_face_eV": {"rev-vdW-DF2": 0.17, "r²SCAN+rVV10": 0.03, "optB88-vdW": 0.16, "RPBE": 0.56, "range": "0.53 eV, 230% of their mean size (0.14 eV without RPBE)", "signs": "too near zero to tell"}, "entrance": "PET-MAD pressed the molecule through the layer onto the slab and lifted it off in several ways, and DFT relaxed only the highest point of the lowest one or two, with the height of its centre held and springs that keep its bonds from stretching far, which can raise it. A point whose layer then moved by over 0.8 Å is passed over, so the easiest way in may be lower. It lay 7.5 Å from the slab, and at 0.60 eV against the free molecule in rev-vdW-DF2. It was still 1.5 Å above the layer there, so that energy probably comes from bending the molecule or rearranging the layer, which weren't told apart. It may be a real cost of getting ready to bind, or may be the search's. The layer moved by up to 0.5 Å in that relaxation, so a point further in may lie higher.", "in_rev-vdW-DF2": {"bonded": "it lies clear of the slab; Al to a spectator's C", "bonded_on_the_clean_face": "Al to 1 Al and 1 Ni; Cl to 1 Al", "bonds_to_the_slab_Å": "none, and the nearest contact is 4.87 Å", "own_bonds_Å": {"Al1–C2": 1.97, "Al1–C6": 1.97, "Al1–Cl10": 2.22}, "bader_charge_e": -0.03, "bader_charges_e": {"Al1": 2.29, "C2": -0.69, "C6": -0.69, "Cl10": -0.83}, "work_function_eV": {"the_layer_alone": 3.74, "with_it": 4.23}, "wavenumbers_cm-1": "42 50 73 108 125 138 151 162 175 180 214 372 564 584 612 671 681 707 1174 1180 1397 1400 1404 1407 2920 2927 2989 2992 3000 3006", "to_the_nearest_spectators_Å": ["Al1–C(l) 2.28", "H5–H(l) 2.35", "H8–H(l) 2.61"], "structure_Å": "Al1 0.00 0.00 4.88; C2 -1.55 -1.13 5.33; H3 -2.13 -0.69 6.16; H4 -1.22 -2.13 5.65; H5 -2.24 -1.26 4.48; C6 1.65 -0.06 5.94; H7 1.46 0.39 6.93; H8 2.47 0.53 5.48; H9 2.03 -1.08 6.12; Cl10 -0.53 2.12 4.50; C(l) 0.70 -0.58 2.79; H(l) -4.00 -2.72 5.02; H(l) 4.43 -1.05 4.81"}, "notes": ["Some of the clean face's values are from a cell of another width.", "Al(CH3)2Cl* is bound differently on the clean face (Al to 1 Al and 1 Ni; Cl to 1 Al), so the two faces' values are of unlike states."], "doubts": ["Some of these results are doubtful; see the notes after them."], "notes_on_the_results": {"doubts": ["On PET-MAD 6 of 56 starts of Al(CH3)2Cl* broke up, so it may split where it reaches the slab, as most of those starts put it in a ready hole in the layer. Its state is only the lowest that stayed whole."]}, "run_times": ["a search for a fragment's layers with the learned potential PET-MAD (256 atoms): 5,318 s on 16 vCPUs (AMD EPYC).", "anneals by molecular dynamics, and relaxations with a learned potential, and not DFT (192 atoms): 163 s on one shared H100.", "relaxations with a learned potential, and not DFT, 2 runs (192 to 202 atoms): 3 s each on one shared H100.", "rev-vdW-DF2 relaxation of a slab in our DFT code, 8 runs (192 to 202 atoms): 326 to 990 s each on 16 vCPUs (AMD EPYC, Intel Xeon).", "rev-vdW-DF2 single point on a slab in our DFT code, with a search for lower electronic states, 4 runs (192 atoms): 69 to 660 s each on 16 vCPUs (AMD EPYC).", "a search for a fragment's poses with the learned potential PET-MAD (122 atoms): 1,490 s on 16 vCPUs (Intel Xeon).", "a search for a fragment's poses among spectators with the learned potential PET-MAD (202 atoms): 4,894 s on 16 vCPUs (Intel Xeon).", "r²SCAN+rVV10 single point on a slab in our DFT code, with a search for lower electronic states, 2 runs (192 atoms): 382 to 395 s each on 16 vCPUs (AMD EPYC).", "optB88-vdW single point on a slab in our DFT code, with a search for lower electronic states, 2 runs (192 atoms): 108 to 151 s each on 16 vCPUs (AMD EPYC).", "RPBE single point on a slab in our DFT code, with a search for lower electronic states, 2 runs (192 atoms): 93 to 125 s each on 16 vCPUs (AMD EPYC).", "rev-vdW-DF2 single point on a slab in our DFT code, with a search for lower electronic states, 3 runs (192 to 202 atoms): 259 to 532 s each on 32 vCPUs (AMD EPYC, Intel Xeon).", "rev-vdW-DF2 force constants of an adsorbate by finite differences in our DFT code, 2 runs (202 atoms): 832 to 892 s each on 16 vCPUs (AMD EPYC).", "r²SCAN+rVV10 single point on a slab in our DFT code, with a search for lower electronic states, 2 runs (202 atoms): 224 to 234 s each on 32 vCPUs (AMD EPYC).", "optB88-vdW single point on a slab in our DFT code, with a search for lower electronic states, 2 runs (202 atoms): 75 to 162 s each on 32 vCPUs (AMD EPYC, Intel Xeon).", "RPBE single point on a slab in our DFT code, with a search for lower electronic states, 2 runs (202 atoms): 48 to 62 s each on 32 vCPUs (AMD EPYC).", "rev-vdW-DF2 relaxation with a molecule's height held in our DFT code, with the learned potential PET-MAD choosing the steps, 2 runs (202 atoms): 286 to 1,724 s each on 16 vCPUs (Intel Xeon).", "a run of our DFT code that needed more memory (192 atoms): 1,144 s on 16 vCPUs (Intel Xeon)."]}